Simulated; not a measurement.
{"material": "amorphous Zn₅₇Si₂₂Sn₂₁ oxide", "nominal_atomic_percent": {"O": 58.85, "Si": 9.05, "Sn": 8.64, "Zn": 23.46}, "how_its_cells_were_made": "The learned potential PET-MAD-S 1.6 cooled 6 melts of about 100 atoms (starting temperature 3600 to 4000 K) at 80 to 89 K/ps, with its pressure corrected to DFT's, to 45% of their starting temperature, and then to 300 K in a few ps. VASP, in r²SCAN+rVV10 without spin, then relaxed each glass's atoms and volume at 0 K. Springs kept the hot anions from pairing. So fast a quench leaves more disorder than a real glass has, and the composition may really crystallise or unmix.", "cell": "Number 1 of 6. One cell's values scatter about the glass's.", "atoms_in_the_cell": {"O": 60, "Si": 9, "Sn": 9, "Zn": 24}, "structure": {"method": "A learned potential's quench, last relaxed in r²SCAN+rVV10 by our DFT code.", "cubic_cell_side_angstrom": 10.706, "positions_angstrom": {"O": [[0.54, 4.73, 6.72], [5.29, 8.17, 6.18], [0.74, 2.64, 4.51], [4.39, 8.5, 0.81], [1.09, 2.8, 10.13], [8.36, 1.31, 6.71], [3.89, 9.08, 3.87], [2.57, 3.21, 2.7], [8.83, 3.64, 10.49], [0.23, 5.08, 9.16], [10.59, 8.21, 5.51], [10.66, 5.81, 3.92], [3.15, 1.4, 4.6], [6.43, 2.51, 4.13], [3.16, 4.31, 8.46], [8.1, 5.82, 9.11], [1.67, 0.72, 1.69], [7.31, 1.64, 1.65], [10.44, 7.44, 8.05], [9.82, 10.44, 1.38], [6.82, 9.69, 2.62], [5.09, 8.2, 8.76], [1.15, 8.15, 0.33], [7.71, 8.46, 5.01], [2.61, 6.89, 8.32], [2.89, 4.07, 5.15], [6.42, 4.56, 5.59], [8.79, 3.53, 4.75], [1.46, 9.31, 3.47], [5.23, 2.47, 7.01], [9.91, 6.03, 0.95], [7.36, 4.94, 3.12], [8.45, 6.23, 6.17], [1.84, 5.36, 0.71], [4.87, 4.9, 2.11], [4.18, 2.66, 0.02], [9.56, 8.13, 2.81], [2.93, 10.23, 10.21], [9.05, 0.44, 4.23], [6.83, 9.87, 7.66], [4.13, 10.19, 7.27], [6.06, 10.69, 4.95], [5.52, 0.01, 10.21], [2.75, 1.85, 7.97], [0.57, 0.03, 9.28], [1.59, 9.24, 7.2], [7.69, 8.52, 10.54], [4.87, 5.74, 7.35], [0.17, 2.07, 7.3], [9.68, 9.87, 7.26], [10.32, 3.03, 1.82], [4.34, 6.02, 10.11], [6.7, 6.37, 1.05], [2.43, 7.01, 2.62], [8.46, 3.75, 7.88], [4.35, 0.32, 1.72], [8.49, 0.92, 9.81], [5.75, 6.89, 3.61], [6.31, 3.75, 9.55], [2.48, 7.21, 5.15]], "Si": [[0.04, 8.69, 7.03], [7.26, 3.89, 4.36], [2.54, 8.14, 3.81], [5.42, 9.15, 7.55], [6.15, 5.84, 2.46], [7.84, 4.19, 9.36], [4.34, 10.07, 0.41], [3.81, 5.82, 8.58], [2.33, 2.78, 4.26]], "Sn": [[5.86, 8.78, 4.18], [9.64, 0.92, 8.27], [0.88, 10.14, 0.47], [9.22, 7.18, 4.54], [7.22, 0.81, 3.44], [9.61, 5.54, 7.63], [1.36, 3.44, 8.21], [0.05, 4.32, 0.37], [2.41, 10.69, 8.33]], "Zn": [[9.06, 1.83, 0.85], [7.1, 2.73, 6.89], [4.62, 1.02, 5.85], [2.94, 5.04, 2.32], [2.43, 2.31, 0.88], [5.83, 7.61, 10.45], [10.34, 10.01, 3.34], [2.96, 0.13, 3.09], [1.0, 6.92, 9.49], [4.45, 2.64, 8.79], [1.46, 5.53, 5.24], [2.98, 7.16, 0.62], [0.41, 7.01, 2.06], [10.24, 3.92, 3.48], [8.32, 9.12, 1.54], [7.27, 10.13, 9.57], [5.07, 4.41, 0.23], [8.01, 10.14, 6.06], [6.45, 6.42, 6.37], [4.54, 4.15, 6.16], [9.85, 1.99, 5.46], [8.43, 6.75, 0.11], [3.18, 7.93, 6.76], [5.64, 1.63, 0.78]]}}, "density": {"method": "The volume that VASP's r²SCAN+rVV10 gave after the learned potential's quench.", "known_error": "It was 4% from the measured density (root mean square) in 45 oxide glasses and dense films.", "g_per_cm3": 5.21}, "thermal_conductivity": {"method": "Calculated by the harmonic theory of Allen and Feldman, in r²SCAN+rVV10 without spin, by our plane-wave PAW DFT code. That relaxed the cell's atoms again at its volume, to 0.003 eV/Å, and found its force constants by perturbation theory, at 500 eV and Γ. They were interpolated to 4×4×4 wavevectors, with the long-ranged forces of the Born charges. A mode's diffusivity sums its couplings to the others by the heat flux, and we gave that sum's delta function a Gaussian's standard deviation of 1.1 meV, which is four spacings of the lower half of the modes. The modes have Bose–Einstein statistics, and the structure is frozen at every temperature. Anharmonicity, the long free paths of sound waves, any electrons' heat and a film's interfaces are left out.", "known_error": "It usually reads low, and it failed its check on films. For about 55 bulk oxide glasses at room temperature, it gave a median 0.8 of the measured value, and 0.65 to 1.1 for eight in ten. About a quarter of those were measured as diffusivities, which we multiplied by our own heat capacities. For 19 oxide and nitride films the median was 0.8 too, but that range was 0.5 to 1.6, and it predicted the changes between one laboratory's films no better than assuming none. In–Zn and In–Ga–Zn oxides read 0.45 to 0.75, and no oxide of Hf or Zr could be checked. Other temperatures are nearly unchecked, and the cold values can be much lower still, as Si₃N₄'s was at 100 K.", "at_300_k_w_per_m_k": 0.752, "along_x_y_and_z_at_300_k_w_per_m_k": [0.794, 0.743, 0.72], "by_temperature_w_per_m_k": {"100 K": 0.455, "150 K": 0.581, "200 K": 0.661, "250 K": 0.715, "300 K": 0.752, "400 K": 0.8, "500 K": 0.827, "600 K": 0.843}}, "dielectric_response": {"method": "Perturbation theory in r²SCAN+rVV10 by our DFT code, on a shifted 2×2×2 mesh, with the ions' part from the harmonic modes at Γ. One soft mode can dominate that part in a cell.", "known_error": "These weren't themselves checked against measurements. In 356 oxide cells both constants were a median 2% above those of a method in VASP, whose static constant erred by about 25% against measured oxides. That one was 1.6 to 1.8 times too high for five of nine films with much La or Zr, and only 0.4 to 0.6 of the four highest measured constants, those of Nb₂O₅, SrTa₂O₆, LaLuO₃ and a bismuth borate.", "electronic_dielectric_constant": 3.63, "static_dielectric_constant": 11.4, "mean_born_charges_e": {"O": -1.94, "Si": 3.22, "Sn": 3.84, "Zn": 2.2}}, "run_times": ["r²SCAN+rVV10 relaxation, perturbation theory with a field and Allen–Feldman sums in our DFT code (102 atoms): 631 s on 16 vCPUs (AMD EPYC)."]}